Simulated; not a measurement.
{"formula": "La2EuS4", "space_group": "I-42d", "property": "lattice thermal conductivity", "of": {"temperature_K": 300}, "method": {"name": "the phonons' Boltzmann equation with three-phonon, four-phonon and isotope scattering but none by spins, and wave-like tunnelling between branches, on forces from r²SCAN", "program": "The DFT code, phono3py 4.13 and FourPhonon 1.3, with our own scripts for the force constants", "known_error": "In our test of r²SCAN near 300 K on 44 crystals that are bonded in three dimensions, it lay typically 13% above single crystals' measured values and 50% above polycrystals', and one in ten was off by a factor of 2. None of those was a metal or a magnet, or held hydrogen."}, "notes": ["La and Eu are ordered here on sites with like surroundings, over which a real sample may mix them at random. The conductivity is the ordered model's. Scattering by disorder is left out, so the disordered alloy's may be several times lower, above all where it mixes unlike masses.", "The conductivity is a mean over directions, for the perfect lattice as it is at 0 K, whether or not that survives to this temperature.", "The force constants were fitted to the forces in 100 randomly displaced supercells, with Born charges found by perturbation theory with PBEsol+U, on the crystal as relaxed in that, with a U of 8.8 eV on Eu.", "The forces are those of the ferromagnetic state that was calculated, at 0 K. Heat that the spins carry is left out, and so is their scattering of phonons. That scattering would lower the lattice's part, above all where the spins are disordered. In our test at 300 K, MnF₂, MnO and MnTe, and NiO and Fe₂O₃ with a U, came out at 0.7 to 1.4 times their measured conductivities, but Cr₂O₃ at 3.4 times.", "The strongest bonds set the cubic forces' share, which says little of a loosely held atom.", "The carriers' medians are weighted by the heat that each mode carries, and that of the free path needn't be the product of the other two. These medians follow whichever modes still carry the heat, so more scattering can raise them.", "Branches are counted from the lowest at each wavevector.", "The phonons' mesh has 686 wavevectors, and a listed mode's share of the heat is that of all its equivalent wavevectors together. The modes nearest Γ also stand for the longer waves that the mesh misses, so their shares, and those of the lowest frequencies, depend on the mesh.", "Tunnelling between branches is in the conductivity, and is left out of the shares of the heat and of the medians.", "The heat capacity and the diffusivity too are the vibrations' alone.", "Wavevectors q are in the reciprocal axes of the conventional cell.", "The remaining notes are on the crystal's structure and ground state.", "r²SCAN can make the volume of a compound of divalent Eu 5% too small.", "r²SCAN puts europium's filled 4f states too high, so the real gap may be much wider than r²SCAN's.", "r²SCAN can choose the wrong magnetic order, or give one to a crystal that really has none."], "caution": "The crystal's structure or ground state is in some doubt; see the notes after the results.", "structure": {"cell": {"a": 8.772, "c": 8.726}, "sites": [["La", "8d", 0.3705, 0.25, 0.125], ["Eu", "4a", 0, 0, 0], ["S", "16e", 0.0737, 0.1763, 0.304]], "relaxed_in": "r²SCAN", "starting_structure": "a calculated one from the Alexandria database"}, "values": {"conductivity_W_per_m_K": 2.1, "conductivity_by_axis_W_per_m_K": {"a": 2.0, "b": 2.0, "c": 2.2}, "isotopically_pure_conductivity_W_per_m_K": 2.1, "conductivity_in_100_nm_grains_W_per_m_K": 1.4, "conductivity_by_axis_within_one_100_nm_grain_W_per_m_K": {"a": 1.4, "b": 1.4, "c": 1.5}, "frequency_below_which_heat_is_carried_in_100_nm_grains_cm-1": {"50%": 47, "90%": 108}, "percent_of_heat_by_the_lowest_three_branches_in_100_nm_grains": 76, "lattice_thermal_diffusivity_mm2_per_s": 1.3, "isochoric_heat_capacity_MJ_per_m3_K": 1.63, "heat_carriers": {"median_free_path_nm": 35, "median_speed_km_per_s": 2.3, "median_lifetime_ps": 14, "percent_of_heat_capacity_that_carries_half_the_heat": 0.61}, "frequency_below_which_heat_is_carried_cm-1": {"50%": 36, "90%": 95}, "percent_of_heat_by_frequency_cm-1": {"0 to 20": 15, "20 to 40": 37, "40 to 60": 29, "60 to 80": 5, "80 to 100": 5, "100 to 120": 5, "over 120": 4}, "percent_of_heat_by_branch": {"1": 31, "2": 25, "3": 27, "4": 1, "5": 1, "6": 1, "7 to 42": 15}, "modes_that_carry_the_most_heat": [{"branch": 3, "at": "q = (1/7, 0, 1/7)", "equivalent_wavevectors": 8, "frequency_cm-1": 35, "speed_km_per_s": 4.4, "lifetime_ps": 22, "percent_of_heat": 5.1}, {"branch": 3, "at": "q = (1/7, 0, 0)", "equivalent_wavevectors": 4, "frequency_cm-1": 26, "speed_km_per_s": 4.7, "lifetime_ps": 30, "percent_of_heat": 4.7}, {"branch": 2, "at": "q = (1/7, 0, 0)", "equivalent_wavevectors": 4, "frequency_cm-1": 13, "speed_km_per_s": 2.4, "lifetime_ps": 83, "percent_of_heat": 3.4}, {"branch": 3, "at": "q = (1/7, 1/7, 1/7)", "equivalent_wavevectors": 8, "frequency_cm-1": 42, "speed_km_per_s": 4.2, "lifetime_ps": 17, "percent_of_heat": 3.2}, {"branch": 1, "at": "q = (1/7, 0, 1/7)", "equivalent_wavevectors": 8, "frequency_cm-1": 18, "speed_km_per_s": 2.4, "lifetime_ps": 47, "percent_of_heat": 3.2}, {"branch": 1, "at": "q = (1/7, 0, 0)", "equivalent_wavevectors": 4, "frequency_cm-1": 12, "speed_km_per_s": 2.3, "lifetime_ps": 78, "percent_of_heat": 3.0}, {"branch": 3, "at": "q = (0, 0, 1/7)", "equivalent_wavevectors": 2, "frequency_cm-1": 27, "speed_km_per_s": 4.7, "lifetime_ps": 33, "percent_of_heat": 2.6}, {"branch": 3, "at": "q = (1/7, 1/7, 0)", "equivalent_wavevectors": 4, "frequency_cm-1": 34, "speed_km_per_s": 4.3, "lifetime_ps": 22, "percent_of_heat": 2.5}], "heat_capacity_weighted_anharmonic_linewidth_percent_of_frequency": 2.3, "cubic_forces_at_classical_thermal_displacements_percent_of_harmonic": 16, "four_phonon_percent_of_heat_carrying_phonons_scattering": 4, "tunnelling_percent_of_conductivity": 9}, "ground_state": {"method": "r²SCAN", "program": "dft", "energy_above_hull_meV_per_atom": 0, "magnetic_order": "ferromagnetic", "kind_of_order_is_decided_in_this_method": false}, "notes_on_the_results": {"notes": ["The conductivity would be 4% higher without four-phonon scattering, and unchanged in the relaxation-time approximation.", "Our own correction for the longest sound waves, which phono3py's mesh samples poorly, gives 14% of the conductivity.", "The grains' walls are taken to scatter every phonon. The conductivity in grains includes 0.18 W/(m K) of tunnelling, which was calculated again with the walls' scattering added to the modes' widths. The values by axis within one grain include tunnelling.", "Tunnelling isn't calculated again for the mean values without four-phonon scattering and with one isotope of each element, but is held at 0.18 W/(m K).", "By the fitted force constants, the lowest optical mode at Γ is 73 cm⁻¹, moving the atoms mostly along c, with 86% of its kinetic energy on Eu and 14% on La; and the lowest mode of the waves that double the cell, at q = (1/2, 1/2, 0), is 56 cm⁻¹, with 54% of its kinetic energy on Eu, 33% on La and 12% on S. A mode can be low because its atoms are heavy, so these shares needn't show which atom is held most loosely.", "A separate calculation of its harmonic spectrum, by frozen waves, found no imaginary mode at its own wavevectors.", "The remaining notes are on the crystal's structure and ground state.", "Learned potentials relaxed some other structures of this formula and put them higher, and DFT didn't calculate them, so one may still be lower.", "The magnetic order is undecided, since the lowest states are too close to rank with confidence.", "The gap depends on the order: in r²SCAN and on the same k-points, another state, with opposed spins and no net moment, has a gap that is 0.10 eV wider."]}, "run_times": {"this_property": ["Drawing of randomly displaced supercells: 2 s on 4 vCPUs (Intel Xeon).", "r²SCAN single point, 104 runs (spin-polarised): from 26 s (42 atoms, 18 k-points) to 5.9 min (70 atoms, 36 k-points) on 16 vCPUs, summing to 3.3 h.", "PBEsol+U single point, 2 runs (14 atoms, spin-polarised): 17 s (3×3×3 k-mesh) and 29 s (5×5×5 k-mesh) on 4 vCPUs (AMD EPYC).", "PBEsol+U relaxation (14 atoms, 3×3×3 k-mesh, spin-polarised, 5 steps): 25 s on 4 vCPUs (AMD EPYC).", "PBEsol+U single point with band energies (14 atoms, 5×5×5 k-mesh, bands at 38 k-points, spin-polarised): 12 s on 16 vCPUs (AMD EPYC).", "PBEsol+U single point with band energies (14 atoms, 5×5×5 k-mesh, bands at 12 k-points, spin-polarised): 32 s on 4 vCPUs (AMD EPYC).", "PBEsol+U DFPT permittivity and Born charges with their ground state (14 atoms, 4×4×4 k-mesh, further k-points of its own for the field's response, spin-polarised): 40 s on 16 vCPUs (AMD EPYC).", "phono3py and FourPhonon, phonon Boltzmann transport with three-phonon scattering and randomly sampled four-phonon processes, after a fit of force constants to given forces (14 atoms, 686 three-phonon q-points): 5.1 min on 16 vCPUs (Intel Xeon).", "Together these used 55 vCPU-hours."]}}